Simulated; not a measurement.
{"formula": "Hf0.875Nb0.125O2", "space_group": "P2_1/c", "property": "random alloy", "of": {"alloy": "Hf1-xNbxO2", "x": 0.125}, "method": {"name": "r²SCAN on a special quasirandom cell of 48 atoms, at 0 K and without the entropy of mixing; the gap is HSE06's without spin–orbit coupling, from that cell's highest filled level to its lowest empty one", "program": "The DFT code, and icet 4.0 for the arrangement", "known_error": "In our one test on a magnet of a 4d or 5d metal HSE06's gap was about 2 eV wider than the measured one, and in 44 magnetic insulators of 3d metals it missed by 0.7 eV on average."}, "notes": ["The gap is that of one small arrangement, whose outermost levels may lie on a few atoms, so it can differ in a larger cell.", "In our tests two codes' mixing energies differed by up to 1.3 meV per atom, which here would be 0.04 eV in the interaction parameter.", "Without a U, r²SCAN's gap in a compound with moments on an open d shell can be several times too narrow, or missing.", "HSE06 can hold up the moments of an open d shell, and open a false gap in a compound that is really a metal, or make a real gap far too wide.", "r²SCAN can choose the wrong magnetic order for an end member, or give one to a crystal that really has none.", "The cell holds only 2 Nb atoms, so it is a rough stand-in for a random alloy.", "The distances are means over each shared site's 7 nearest atoms.", "The formation energy is relative to hcp Hf, bcc Nb and O₂ molecules.", "Our list of phases has no other structure of this formula, so none was compared."], "structure": {"cell": {"a": 5.107, "b": 5.165, "c": 5.305, "beta": 99.87}, "sites": [[{"Hf": 0.875, "Nb": 0.125}, "4e", 0.2232, 0.0436, 0.292], ["O", "4e", 0.0529, 0.7431, 0.5213], ["O", "4e", 0.432, 0.171, 0.6514]], "relaxed_in": "r²SCAN", "starting_structure": "one between the relaxed HfO2 and NbO2, both begun in the structure of HfO2, which is a measured one from the Crystallography Open Database"}, "values": {"band_gap_eV": 1.91, "mixing_energy_meV_per_atom": 10.0, "interaction_parameter_eV_per_shared_site": 0.273, "formation_energy_eV_per_atom": -3.659, "net_spin_moment_μB_per_atom": 0.0, "mean_sizes_of_spin_moments_in_atomic_spheres_μB": {"Nb": 0.42}, "density_g_per_cm3": 9.63, "volume_Å3_per_atom": 11.49, "volume_above_vegards_law_percent": 0.3, "mean_nearest_neighbour_distances_Å": {"Hf–O": 2.14, "Nb–O": 2.13}}, "ground_state": {"method": "r²SCAN", "program": "dft", "energy_above_hull_meV_per_atom": 16}, "notes_on_the_results": {"notes": ["Among measured and predicted phases the hull is of HfO2 (P2_1/c) and NbO2 (I4_1/a), and lies 6 meV per atom below the end members in this structure, from which the mixing energy is taken.", "The cell's spins were started in the antiferromagnetic order that was found for NbO2. No other start was tried, so a lower state may exist, and a real alloy's spins may be disordered. The mixing energy is taken from each end member's own lowest state, which for HfO2 has no moments.", "The structure is the supercell's average, in HfO2's symmetry, and the atoms lie up to 0.07 Å from its sites. A learned potential took the relaxation's first steps, and DFT finished it."]}, "run_times": {"this_property": ["r²SCAN single point, 10 runs (12 atoms): from 4 s (48 k-points) to 80 s (80 k-points, spin-polarised) on 4 vCPUs, summing to 3.9 min.", "r²SCAN single point, 13 runs: from 12 s (24 atoms, 72 k-points, spin-polarised, light settings) to 55 min (48 atoms, 180 k-points, spin-polarised) on 16 vCPUs, summing to 63 min.", "r²SCAN relaxation (12 atoms, 72 k-points, 7 steps): 47 s on 4 vCPUs (AMD EPYC).", "r²SCAN relaxation, 3 runs: from 54 s (12 atoms, 288 k-points, 9 steps) to 49 min (48 atoms, 80 k-points, spin-polarised, 7 steps) on 16 vCPUs (AMD EPYC), summing to 55 min.", "r²SCAN single point with band energies, 6 runs: from 6 s (12 atoms, 72 k-points, bands at 147 k-points) to 57 min (48 atoms, 180 k-points, bands at 179 k-points, spin-polarised) on 16 vCPUs, summing to 1.7 h.", "r²SCAN single point with band energies, 3 runs (12 atoms, 72 k-points): from 7 s (bands at 10 k-points) to 12 s (bands at 11 k-points) on 4 vCPUs (AMD EPYC), summing to 26 s.", "r²SCAN+SOC single point with band energies (12 atoms, 48 k-points, bands at 15 k-points): 19 s on 16 vCPUs (AMD EPYC).", "The learned potential PET-MAD, first guess at the structure, which DFT may not use (12 atoms): 17 s on 4 vCPUs (AMD EPYC).", "The learned potential PET-OMat, relaxations of the shaken end members, with the choice of their supercell (48 atoms): 34 s on 4 vCPUs (AMD EPYC).", "icet and the learned potential PET-OMat, search for a special quasirandom structure, and its relaxation to start DFT from (48 atoms): 31 s on 4 vCPUs (AMD EPYC).", "HSE06 single point with band energies (48 atoms, 12 k-points, bands at 1 k-point, spin-polarised): 21 min on 32 vCPUs (AMD EPYC).", "Together these used 70 vCPU-hours.", "Of these, the runs added for a random alloy's supercell used 70 vCPU-hours.", "Its runs, timed or not, include those on its pure end members."]}}